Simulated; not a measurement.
{"formula": "Ca6Ir2Au", "space_group": "Immm", "property": "plasma frequency and Fermi velocity", "method": {"name": "r²SCAN", "program": "The DFT code and BoltzTraP2 26.3.1", "known_error": "In our tests on 28 metals, its plasma frequencies missed the measured ones by 13% in the median and were mostly too high, most of all in the magnets Fe and FeSn, at 1.7 and 2.6 times the measured."}, "notes": ["BoltzTraP2 interpolated the bands from 1331 irreducible k-points. The sums over the Fermi surface are at 300 K, without spin–orbit coupling. The plasma frequency is Drude's, unscreened. All electrons are taken to have one mean free path λ, which isn't calculated. Correlations that make electrons heavier are left out.", "These are the figures of the magnetic order that is given, and can change much with that order."], "caution": "The crystal's structure or ground state is in some doubt; see the notes after the results.", "structure": {"cell": {"a": 9.476, "b": 9.618, "c": 10.692}, "sites": [["Ca", "8l", 0, 0.1731, 0.158], ["Ca", "8m", 0.3022, 0, 0.2494], ["Ca", "8n", 0.3219, 0.282, 0], ["Ir", "4e", 0.198, 0, 0], ["Ir", "4i", 0, 0, 0.3802], ["Au", "2b", 0, 0.5, 0.5], ["Au", "2d", 0.5, 0, 0.5]], "relaxed_in": "r²SCAN", "starting_structure": "a calculated one from the Alexandria database"}, "values": {"plasma_frequency_eV": 2.16, "rms_fermi_velocity_1e5_m_per_s": 3.53, "resistivity_times_mean_free_path_1e-16_ohm_m2": 39.5, "lowest_plasma_frequency_eV": 2.09, "highest_plasma_frequency_eV": 2.23, "resistivity_times_mean_free_path_along_best_axis_1e-16_ohm_m2": 38.4, "resistivity_times_mean_free_path_along_worst_axis_1e-16_ohm_m2": 41.4, "spin_polarisation_of_current_percent": 14}, "ground_state": {"method": "r²SCAN", "program": "dft", "energy_above_hull_meV_per_atom": 48, "magnetic_order": "ferromagnetic"}, "notes_on_the_results": {"notes": ["The plasma frequency is 2.23 eV along b, 2.18 along c and 2.09 along a, with a root mean square of 2.16.", "The resistivity times λ is 38.4 × 10⁻¹⁶ Ω m² along c, 38.8 along b and 41.4 along a, with a harmonic mean of 39.5.", "The mean plasma frequency is 1.64 eV for the majority spin and 1.42 eV for the minority spin, which add in squares. In these sums the two spins have 0.23 and 0.16 states per eV and atom, with root-mean-square velocities of 3.49 and 3.57 × 10⁵ m/s. With one relaxation time, the current's spin polarisation is 14%, in favour of the majority spin.", "The remaining notes are on the crystal's structure and ground state.", "DFT often gives a metal weak moments that the real one lacks, so this one's may not be real."]}, "run_times": {"this_property": ["r²SCAN single point with band energies, 12 runs (18 atoms, 192 k-points, spin-polarised): from 40 s (bands at 38 k-points) to 4.7 min (bands at 444 k-points) on 16 vCPUs, summing to 32 min.", "BoltzTraP2, band interpolation and Boltzmann transport, 5 runs (18 atoms): from 3 s (14 bands, 38 irreducible k-points) to 11 s (15 bands, 1,331 irreducible k-points) on 4 vCPUs (AMD EPYC), summing to 25 s.", "Together these used 8.6 vCPU-hours."]}}